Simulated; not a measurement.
{"formula": "W2O2Te3Se4Cl8", "space_group": "Cc", "property": "orbital make-up of the electronic states", "method": {"name": "r²SCAN+U+rVV10 (U = 3 eV on W), with Löwdin's projections of the states", "program": "our DFT code", "known_error": "In our tests on eleven compounds of Cr to Ni, VASP's U, which acts on other orbitals than our DFT code's, gave the d states 1 to 9 points more of the valence edge, in one made the lowest empty state another band's, and moved the d states' centre up by up to 0.4 eV and the anion's p down by up to 0.6 in the five where those were compared, while another choice of orbitals often changes a share by 10 to 60% of itself."}, "notes": ["Our DFT code projects the states on free atoms' orbitals, made orthogonal by Löwdin's method, and our own script averages over energy, so counts and shares are approximate.", "A shell's centre is the mean energy of the middle 80% of its filled states, over all its element's atoms, and its marks are the means around their 10% and 90% points. Its count includes its share of the bonds, so a formally empty shell has one too.", "What a shell has below the lowest energy that is counted, as in the 2s bands of N, O and F, is left out, so its count can be short.", "Energies are from the valence-band top, and states are counted down to −12 eV, or −17 for Te 5s. A shell may have gaps between its marks, so its centre is a mean and needn't be a level. Weight in a distant band can pull a mark far out, and the centre too.", "The U lowers the filled states of the shell that it acts on and raises the empty ones, so these figures depend on its size.", "The shares of the highest filled and the lowest empty state are means over any states that are degenerate with them. Those within 0.3 eV can differ, since a flatter band nearby can outweigh that state.", "The rest of the states lies in shells that aren't named, such as most elements' outer s, or in no orbital, as between the atoms. Most metals' empty p shells aren't projected on, so their neighbours' counts and shares take in part of that weight.", "These states are calculated without spin–orbit coupling, which would split Se 4p, Te 5p and W 5d.", "The remaining notes are on the crystal's structure and ground state.", "The magnetic orders were compared without spin–orbit coupling, which is strong on W, and can change which is lowest.", "r²SCAN+U+rVV10 can choose the wrong magnetic order, or give one to a crystal that really has none.", "A U can give moments to a compound with one d electron that really has none, as it does the metal SrVO₃, and VO₂, whose ions really pair."], "caution": "The crystal's structure or ground state is in some doubt; see the notes after the results.", "structure": {"cell": {"a": 12.016, "b": 10.734, "c": 15.437, "beta": 100.83}, "sites": [["W", "4a", 0, 0.0139, 0], ["W", "4a", 0.01, 0.0161, 0.7512], ["O", "4a", 0.0048, 0.0017, 0.1136], ["O", "4a", 0.0062, 0.026, 0.8638], ["Te", "4a", 0.0067, 0.4106, 0.86], ["Te", "4a", 0.061, 0.3582, 0.1643], ["Te", "4a", 0.4472, 0.1402, 0.0549], ["Se", "4a", 0.1411, 0.4582, 0.5839], ["Se", "4a", 0.1447, 0.4343, 0.3232], ["Se", "4a", 0.3647, 0.0609, 0.8964], ["Se", "4a", 0.3678, 0.0416, 0.6369], ["Cl", "4a", 0.1114, 0.1682, 0.4913], ["Cl", "4a", 0.1249, 0.1912, 0.7408], ["Cl", "4a", 0.1632, 0.1475, 0.0171], ["Cl", "4a", 0.173, 0.1084, 0.2623], ["Cl", "4a", 0.3369, 0.3921, 0.9554], ["Cl", "4a", 0.348, 0.3547, 0.2006], ["Cl", "4a", 0.3844, 0.3075, 0.4746], ["Cl", "4a", 0.397, 0.3318, 0.7272]], "relaxed_in": "r²SCAN+U+rVV10 (U = 3 eV on W)", "starting_structure": "a measured one from the Crystallography Open Database"}, "values": {"filled_shells": {"W 5d": {"electrons_per_atom": 3.5, "centre_eV": -4.8, "lower_mark_eV": -6.6, "upper_mark_eV": -1.5}, "O 2p": {"electrons_per_atom": 4.7, "centre_eV": -5.23, "lower_mark_eV": -7.6, "upper_mark_eV": -2.7}, "Te 5s": {"electrons_per_atom": 1.9, "centre_eV": -11.34, "lower_mark_eV": -15.1, "upper_mark_eV": -5.7}, "Te 5p": {"electrons_per_atom": 3.1, "centre_eV": -3.4, "lower_mark_eV": -5.6, "upper_mark_eV": -0.5}, "Se 4p": {"electrons_per_atom": 4.1, "centre_eV": -2.48, "lower_mark_eV": -5.7, "upper_mark_eV": -0.6}, "Cl 3p": {"electrons_per_atom": 5.4, "centre_eV": -3.09, "lower_mark_eV": -5.2, "upper_mark_eV": -1.8}}, "shares_within_0.3_eV_of_the_valence_band_top_percent": {"Te 5p": 44, "Se 4p": 41, "Cl 3p": 10, "W 5d": 3, "the rest": 2}, "shares_within_0.3_eV_of_the_conduction_band_bottom_percent": {"W 5d": 47, "Te 5p": 16, "Cl 3p": 15, "Se 4p": 11, "O 2p": 7, "the rest": 4}, "shares_of_the_highest_filled_state_percent": {"Te 5p": 43, "Se 4p": 31, "Cl 3p": 17, "W 5d": 7, "the rest": 2}, "shares_of_the_lowest_empty_state_percent": {"W 5d": 60, "Cl 3p": 19, "O 2p": 7, "Te 5p": 6, "Se 4p": 5, "the rest": 3}, "other_spins_edge_below_the_valence_band_top_eV": 0.09, "other_spins_edge_above_the_conduction_band_bottom_eV": 0.22, "top_and_bottom_have_opposite_spins": false}, "ground_state": {"method": "r²SCAN+U+rVV10", "program": "our DFT code", "energy_above_hull_meV_per_atom": 0, "magnetic_order": "ferromagnetic", "kind_of_order_is_decided_in_this_method": false}, "notes_on_the_results": {"notes": ["The remaining notes are on the crystal's structure and ground state.", "The magnetic order is undecided, since the lowest states are too close to rank with confidence.", "The gap depends on the order: in r²SCAN+U+rVV10 and on the same k-points, another state, with opposed spins and no net moment, has a gap that is 0.07 eV wider.", "The electrons with a U may settle in several states, and this is the lowest that a search found in this cell.", "The ground state's band edges weren't searched for again with spin–orbit coupling, so its gap with that may be too wide.", "The gap in r²SCAN+U+rVV10 may be too narrow, but a U on Mo or W can also open a gap in a crystal that is really a metal."]}, "run_times": {"this_property": ["Our DFT code, r²SCAN+U+rVV10 single point with density of states (38 atoms, 48 k-points, 196-point k-mesh for the density of states, spin-polarised): 14 min on 16 vCPUs (AMD EPYC)."]}}